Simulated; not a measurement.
{"formula": "CaI2", "space_group": "P-3m1", "property": "relaxed structure and ground state", "method": {"name": "BEEF-vdW", "program": "VASP 6.6.1", "in_general": "The crystal is relaxed with density functional theory in VASP, a plane-wave PAW code, using BEEF-vdW, a nonlocal van der Waals functional that was trained on molecules, solids and surfaces, with spin. DFT starts from a learned potential's guess (PET-MAD or PET-OMat) where that lies near the starting structure, and from the starting structure too where the guess goes far. A few collinear magnetic orders are tried wherever a moment survives, and the relaxation keeps the starting symmetry unless such an order lowers it. All this is at 0 K, for perfectly ordered crystals, without zero-point energy, spin–orbit coupling or a Hubbard U. VASP gives the energies, forces and stresses, and our own optimiser moves the atoms and the cell, with the stress corrected for the finite cutoff.", "caveats": ["Spin–orbit coupling, which is left out, may narrow this gap. In our tests on 207 iodides, pooled over methods from PBE and r²SCAN to hybrids and G₀W₀, it took 0.2 eV off the gap in the median, and up to 0.5."]}, "structure": {"cell": {"a": 4.588, "c": 7.387}, "sites": [["Ca", "1a", 0, 0, 0], ["I", "2d", "1/3", "2/3", 0.2404]], "relaxed_in": "BEEF-vdW", "starting_structure": "a calculated one from the Materials Project", "before_relaxation": {"space_group": "P-3m1", "cell": {"a": 4.529, "c": 7.21}, "sites": [["Ca", "1a", 0, 0, 0], ["I", "2d", "1/3", "2/3", 0.2443]]}}, "values": {"volume_Å3_per_atom": 44.89, "density_g_per_cm3": 3.62, "formation_energy_eV_per_atom": -1.692, "band_gap_eV": 3.81, "least_direct_gap_eV": 4.29, "magnetic_order": "none"}, "measured": ["Measured at an unlisted temperature: a = 4.480 Å and c = 6.960 Å (Wyckoff, Crystal Structures, volume 1, 1963; COD 9009097). The relaxed volume is 11.3% larger. Only the cell is compared, since that entry's coordinates are uncertain."], "notes_on_the_results": {"notes": ["Relaxed CaI₂: space group P-3m1, 3 atoms in the primitive cell, 44.89 Å³ per atom, 3.62 g/cm³", "Neighbours: Ca has 6 I at 3.19 Å [CaI₆ octahedron]. I has 3 Ca at 3.19 Å.", "The strongest bonds, judged by their lengths, form layers, and the shortest contact between those is I–I at 4.66 Å.", "Formation energy: −1.692 eV per atom, from fcc Ca (space group Fm-3m) and solid I₂ (space group Cmce).", "Magnetism: no moments survive from a start with parallel spins.", "Band gap (BEEF-vdW): 3.81 eV, indirect, from Γ to M. The least direct gap is 4.29 eV, at Γ. Spin–orbit coupling, which is left out, may narrow this gap. In our tests on 207 iodides, pooled over methods from PBE and r²SCAN to hybrids and G₀W₀, it took 0.2 eV off the gap in the median, and up to 0.5."]}, "run_times": {"this_calculation": ["VASP, BEEF-vdW single point (3 atoms, 48 k-points, spin-polarised, light settings): 20 s on 16 vCPUs (AMD EPYC).", "The learned potential PET-OMat, finite-difference Hessian to precondition DFT's relaxation, 2 runs (3 atoms): 11 s each on 4 vCPUs (AMD EPYC).", "VASP, BEEF-vdW relaxation, 2 runs (3 atoms, 3 steps): 53 s (48 k-points) and 71 s (196 k-points) on 16 vCPUs (AMD EPYC).", "VASP, BEEF-vdW single point with band energies (3 atoms, 75 k-points, bands at 90 k-points): 30 s on 16 vCPUs (Intel Xeon).", "Together these used 48 vCPU-minutes."]}}